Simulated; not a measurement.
{"material": "amorphous In₁₁Ag₇Se₅₂Te₃₀", "nominal_atomic_percent": {"Ag": 7.0, "In": 11.0, "Se": 52.0, "Te": 30.0}, "how_its_cells_were_made": "The learned potential PET-MAD-S 1.6 cooled 6 melts of about 100 atoms (starting temperature 900 to 1000 K) at 6.7 to 7.5 K/ps, under 1 GPa and with its pressure corrected to DFT's, to 45% of their starting temperature, and then to 300 K in a few ps. VASP, in r²SCAN+rVV10 without spin, then relaxed each glass's atoms and volume at 0 K. The melts were cooled under a load, which was chosen to bring six trial glasses near their measured densities. So fast a quench leaves more disorder than a real glass has, and the composition may really crystallise or unmix.", "cell": "Number 5 of 6. One cell's values scatter about the glass's.", "atoms_in_the_cell": {"Ag": 7, "In": 11, "Se": 52, "Te": 30}, "structure": {"method": "A learned potential's quench, last relaxed in r²SCAN+rVV10 by our DFT code.", "cubic_cell_side_angstrom": 14.289, "positions_angstrom": {"Ag": [[12.93, 5.32, 5.0], [8.91, 2.05, 1.53], [4.35, 13.64, 7.2], [6.45, 8.9, 12.06], [2.64, 7.25, 9.74], [7.09, 8.26, 0.73], [10.61, 9.82, 6.37]], "In": [[10.18, 9.99, 2.48], [5.8, 4.51, 4.48], [0.54, 4.14, 11.84], [11.47, 0.53, 8.46], [0.09, 8.38, 0.41], [2.14, 6.24, 4.05], [13.3, 11.8, 11.92], [7.68, 7.22, 9.06], [12.73, 12.62, 4.64], [2.57, 11.07, 11.23], [8.55, 1.83, 12.21]], "Se": [[8.05, 4.78, 11.72], [4.81, 6.38, 6.4], [5.28, 8.31, 9.59], [8.47, 10.57, 0.58], [14.26, 0.13, 3.38], [10.0, 13.91, 2.11], [3.26, 7.42, 12.84], [7.97, 4.54, 6.14], [10.37, 12.52, 7.71], [12.6, 1.15, 10.72], [5.28, 9.98, 7.96], [2.26, 4.46, 6.15], [2.86, 3.45, 12.93], [1.01, 13.17, 10.97], [14.12, 6.18, 2.83], [0.36, 6.71, 11.21], [6.77, 13.0, 6.33], [9.9, 13.92, 11.49], [0.6, 7.4, 6.16], [6.81, 6.82, 3.21], [13.82, 4.1, 14.26], [10.13, 3.95, 2.95], [9.86, 10.49, 10.83], [8.49, 8.03, 6.72], [3.92, 4.85, 2.48], [7.36, 4.69, 9.45], [3.29, 8.58, 3.78], [8.96, 10.95, 4.59], [5.46, 0.55, 3.65], [6.79, 1.77, 14.14], [4.83, 10.8, 12.8], [13.59, 0.05, 6.83], [8.57, 6.09, 0.37], [11.21, 1.75, 5.42], [3.14, 4.74, 9.28], [12.12, 10.26, 10.14], [0.23, 3.26, 6.03], [9.52, 2.3, 8.65], [1.53, 0.56, 14.05], [1.86, 6.53, 0.27], [0.36, 2.22, 10.03], [0.86, 10.5, 13.31], [4.96, 11.27, 2.41], [11.65, 4.39, 10.68], [10.38, 3.07, 13.76], [7.12, 2.21, 3.57], [11.28, 5.49, 7.05], [12.6, 10.95, 2.47], [1.49, 9.58, 9.17], [11.82, 8.39, 14.2], [13.14, 10.56, 6.24], [7.02, 1.03, 10.13]], "Te": [[1.37, 13.15, 8.02], [2.56, 12.03, 5.7], [3.58, 0.83, 1.46], [4.78, 12.28, 9.71], [4.58, 3.99, 11.16], [5.34, 1.91, 7.73], [13.55, 8.76, 4.32], [7.91, 12.24, 8.41], [11.76, 7.76, 8.14], [2.2, 2.91, 2.67], [0.18, 13.17, 1.13], [7.3, 12.44, 1.94], [10.94, 6.19, 1.23], [9.0, 8.14, 11.44], [2.6, 9.33, 6.86], [5.65, 6.14, 12.79], [4.75, 0.42, 11.21], [12.11, 6.82, 10.93], [3.81, 2.3, 5.38], [10.43, 7.46, 3.67], [12.27, 2.62, 3.25], [4.49, 9.41, 0.69], [6.25, 8.17, 5.28], [9.98, 13.49, 4.64], [6.03, 13.63, 13.75], [12.55, 1.88, 14.24], [11.34, 13.07, 13.44], [8.09, 2.07, 6.46], [13.2, 3.98, 8.31], [1.37, 9.96, 2.76]]}}, "density": {"method": "The volume that VASP's r²SCAN+rVV10 gave after the learned potential's quench.", "known_error": "It was about 4% under the measured density in 32 chalcogenide glasses and films.", "g_per_cm3": 5.66}, "thermal_conductivity": {"method": "Calculated by the harmonic theory of Allen and Feldman, in r²SCAN+rVV10 without spin, by our plane-wave PAW DFT code. That relaxed the cell's atoms again at its volume, to 0.003 eV/Å, and found its force constants by perturbation theory, at 420 eV and Γ. They were interpolated to 4×4×4 wavevectors. The long-ranged forces of the Born charges are left out in this cell, where the filled and empty levels at that k-point, which may be a defect's, lie within 0.5 eV, and the levels there are smeared by 0.05 eV. A mode's diffusivity sums its couplings to the others by the heat flux, and we gave that sum's delta function a Gaussian's standard deviation of 0.31 meV, which is four spacings of the lower half of the modes. The modes have Bose–Einstein statistics, and the structure is frozen at every temperature. Anharmonicity, the long free paths of sound waves, any electrons' heat and a film's interfaces are left out.", "known_error": "It usually reads low, and it failed its check on changes. For about 35 chalcogenide glasses and films at room temperature, it gave a median of about 0.75 of the measured value, and 0.6 to 1.15 for eight in ten. Most bulk selenides read about 0.7, as did Ge₂Sb₂Te₅, the best-measured film, while one laboratory's films and two Te-rich glasses mostly read high. It followed the changes among bulk Ge–Ga–Se glasses, but among like tellurides it did worse than assuming none. Other temperatures are unchecked, and many such glasses soften or crystallise below 600 K.", "at_300_k_w_per_m_k": 0.172, "along_x_y_and_z_at_300_k_w_per_m_k": [0.192, 0.164, 0.161], "by_temperature_w_per_m_k": {"100 K": 0.159, "150 K": 0.167, "200 K": 0.17, "250 K": 0.171, "300 K": 0.172, "400 K": 0.173, "500 K": 0.173, "600 K": 0.173}}, "run_times": ["r²SCAN+rVV10 relaxation, perturbation theory and Allen–Feldman sums in our DFT code (100 atoms): 3,997 s on 16 vCPUs (AMD EPYC)."]}